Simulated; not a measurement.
{"formula": "Ba2Ti3Ru4O18", "space_group": "P2_1/c", "property": "band gap", "method": {"name": "HSE06, without phonons or spin–orbit coupling", "program": "dft", "known_error": "In our one test on a magnet of a 4d or 5d metal HSE06's gap was about 2 eV wider than the measured one, and in 44 magnetic insulators of 3d metals it missed by 0.7 eV on average."}, "notes": ["Whether the gap is direct is judged in the zone of the magnetic cell, which is twice as large as the crystal's primitive cell and folds its bands.", "The remaining notes are on the crystal's structure and ground state.", "r²SCAN can choose the wrong magnetic order, or give one to a crystal that really has none."], "caution": "The crystal's structure or ground state is in some doubt; see the notes after the results.", "values": {"band_gap_eV": 1.79, "gap_type": "indirect, but nearly direct", "least_direct_gap_eV": 1.81}, "structure": {"cell": {"a": 9.852, "b": 9.91, "c": 7.121, "beta": 110.77}, "sites": [["Ba", "4e", 0.1998, 0.0929, 0.6401], ["Ti", "2a", 0, 0, 0], ["Ti", "4e", 0.3807, 0.0126, 0.2705], ["Ru", "4e", 0.1121, 0.7494, 0.2319], ["Ru", "4e", 0.4883, 0.7427, 0.4915], ["O", "4e", 0.0224, 0.5887, 0.2643], ["O", "4e", 0.0699, 0.1636, 0.9206], ["O", "4e", 0.1064, 0.6733, 0.9725], ["O", "4e", 0.1932, 0.5701, 0.669], ["O", "4e", 0.3019, 0.6791, 0.3561], ["O", "4e", 0.3232, 0.1715, 0.3603], ["O", "4e", 0.4093, 0.0898, 0.0519], ["O", "4e", 0.4175, 0.5824, 0.0433], ["O", "4e", 0.4918, 0.6615, 0.7473]], "relaxed_in": "r²SCAN", "starting_structure": "a guess, made by putting other elements into another crystal's structure, and relaxing or resizing it with learned potentials"}, "ground_state": {"method": "r²SCAN", "program": "dft", "energy_above_hull_meV_per_atom": 0, "band_gap_eV": 0.62, "magnetic_order": "antiferromagnetic"}, "notes_on_the_results": {"notes": ["The remaining notes are on the crystal's structure and ground state.", "The ground state leaves out spin–orbit coupling, which is strong on Ru, and can change or remove the moments, and with them the order and any gap."]}, "run_times": {"this_property": ["HSE06 single point with band energies (108 atoms, 4 k-points, bands at 2 k-points, spin-polarised): 3.9 min on 32 vCPUs (Intel Xeon)."]}}